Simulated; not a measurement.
{"formula": "C4H12O14P2Zn", "space_group": "P-1", "property": "lattice thermal conductivity", "of": {"temperature_K": 600}, "method": {"name": "the phonons' Boltzmann equation with three-phonon, four-phonon and isotope scattering, and wave-like tunnelling between branches, on forces from r²SCAN+rVV10", "program": "The DFT code, phono3py 4.13 and FourPhonon 1.3, with our own scripts for the force constants", "known_error": "In our tests near 300 K, some in PBEsol, crystals that were too anharmonic for this method or had imaginary modes came out at 0.3 to 4 times the measured value."}, "notes": ["An element's sites are numbered in the order in which the structure lists them.", "Wavevectors q are in the reciprocal axes of the conventional cell.", "The remaining notes are on the crystal's structure and ground state.", "The gap in r²SCAN+rVV10 is typically 20 to 30% too narrow, by our tests."], "caution": "Some of these results are doubtful; see the notes after them.", "structure": {"cell": {"a": 5.085, "b": 5.202, "c": 11.654, "alpha": 79.33, "beta": 88.55, "gamma": 84.78}, "sites": [["Zn", "1a", 0, 0, 0], ["H", "2i", 0.0227, 0.8682, 0.6904], ["H", "2i", 0.19, 0.2389, 0.4049], ["H", "2i", 0.2052, 0.2365, 0.8012], ["H", "2i", 0.3867, 0.8324, 0.8232], ["H", "2i", 0.4394, 0.1736, 0.8915], ["H", "2i", 0.4493, 0.7228, 0.4641], ["C", "2i", 0.0254, 0.3028, 0.3447], ["C", "2i", 0.2081, 0.6042, 0.5879], ["P", "2i", 0.2645, 0.4423, 0.1459], ["O", "2i", 0.0898, 0.5124, 0.2555], ["O", "2i", 0.1432, 0.2382, 0.0963], ["O", "2i", 0.2924, 0.7077, 0.0709], ["O", "2i", 0.2813, 0.1021, 0.8641], ["O", "2i", 0.2938, 0.792, 0.5092], ["O", "2i", 0.3008, 0.3741, 0.6044], ["O", "2i", 0.4625, 0.669, 0.7959]], "relaxed_in": "r²SCAN+rVV10", "starting_structure": "a measured one from the Crystallography Open Database"}, "values": {"conductivity_W_per_m_K": null}, "ground_state": {"method": "r²SCAN+rVV10", "program": "dft", "energy_above_hull_meV_per_atom": 83, "magnetic_order": "none"}, "notes_on_the_results": {"notes": ["The conductivity isn't settled, since the calculation gives its phonons a mean width of 31.2% of their frequencies, counting none as over 100%, which is too wide for the method, whose limit is 8%. That width may be the method's error, since the crystal has stiff bonds, with phonons up to 3588 cm⁻¹, and where such bonds swing, as in a molecular ion, this method can overstate four-phonon scattering. Without four-phonon scattering, whose calculated rates are unsure once they are so high, the mean width would be 5.9%. The fitted force constants give no imaginary phonon.", "Much of the heat would pass by tunnelling between modes, which this method overestimates in a crystal of weakly bound layers, chains or molecules. The solution itself came to 1.87 W/(m K), as a mean over directions. That and the figures below may be far off, and count as no values. In our tests, crystals that were too anharmonic mostly came out at 0.4 to 0.9 times their measured conductivities, but CuI at 4 times. The force constants were fitted to the forces in 142 randomly displaced supercells, with Born charges found by perturbation theory with r²SCAN.", "By direction, the solution came to 1.80 W/(m K) along a, 2.19 along b and 1.61 along c, and its principal values are 1.54, 1.73 and 2.35. The lowest lies 25° from c. The lowest isn't settled, since much of it is tunnelling between modes, which this method overestimates across weakly bound layers or chains. The middle principal value, 1.73, may be too high, since 90% of it is tunnelling between modes, which this method overestimates across weakly bound chains or molecules.", "The heat capacity is 3.09 MJ/(m³ K). In displacements as large as classical thermal motion's, the cubic forces are 21% of the harmonic ones. The strongest bonds set that figure, which says little of a loosely held atom. Over all the modes, most of which carry little heat, the phonons' widths are on average 31.2% of their frequencies, and would be 5.9% without four-phonon scattering. Four-phonon collisions make 53% of the scattering of those that carry the heat.", "Half of the heat is carried by phonons below 44 cm⁻¹, and nine tenths below 386, in a spectrum that reaches 3588 and whose widest gap runs from 1752 to 2777. Half is carried by free paths of over 1.3 nm, in modes that hold 0.54% of the heat capacity. Half is carried by phonons that are faster than 2.2 km/s, and half by those that live longer than 0.61 ps. These medians follow whichever modes still carry the heat, so more scattering can raise them.", "By frequency, in steps of 100 cm⁻¹ from zero, the shares of the heat are 66, 13, 5, 6, 0, 3, 0, 0, 0 and 1%, with 4% above 1000. By branch, counted from the lowest at each wavevector, the first 6 carry 20, 26, 14, 1, 2 and 2%, and the other 93 together 35%.", "These are the 8 modes with the largest shares of the heat on this mesh of 147 wavevectors, each with its number of equivalent wavevectors, its frequency, speed and lifetime, and their joint share: branch 3 at q = (0, 0, 1/3), ×2, 42 cm⁻¹, 4.5 km/s, 1.3 ps, 6.2%; branch 1 at q = (1/7, 0, 0), ×2, 26 cm⁻¹, 2.9 km/s, 3.1 ps, 5.8%; branch 2 at q = (0, 0, 1/3), ×2, 28 cm⁻¹, 2.6 km/s, 3.3 ps, 5.4%; branch 3 at q = (1/7, 0, 0), ×2, 42 cm⁻¹, 4.3 km/s, 1.1 ps, 4.5%; branch 2 at q = (1/7, 0, 0), ×2, 33 cm⁻¹, 3.2 km/s, 1.9 ps, 4.4%; branch 2 at q = (0, 1/7, 0), ×2, 28 cm⁻¹, 3.0 km/s, 2.2 ps, 4.2%; branch 1 at q = (0, 1/7, 0), ×2, 24 cm⁻¹, 2.7 km/s, 1.2 ps, 1.9%; branch 2 at q = (1/7, 0, −1/3), ×2, 37 cm⁻¹, 2.7 km/s, 1.2 ps, 1.6%. The modes nearest Γ also stand for the longer waves that the mesh misses, so their shares, and those of the lowest frequencies, depend on the mesh. The four-phonon rates are sampled at random, so the lifetime and share of a mode that is scattered mostly that way can be far off.", "It would be 21% higher without four-phonon scattering, the same with one isotope of each element, and the same by relaxation times, which treat every collision as resisting the flow. Tunnelling between modes gives 92% of it, or 1.7 W/(m K), which is left out of the shares of the heat above. In grains of 100 nm, whose walls scatter every phonon, it is 1.87 W/(m K), or 100% as much. That includes 1.7 W/(m K) of tunnelling, which was calculated again with the walls' scattering added to the modes' widths. Of the heat in those grains, tunnelling aside, half is carried below 45 cm⁻¹ and nine tenths below 394, and the lowest three branches carry 59%. Tunnelling isn't calculated again for the mean values without four-phonon scattering and with one isotope of each element, but is held at 1.7 W/(m K).", "By the fitted force constants, the lowest optical mode at Γ is 63 cm⁻¹, with 71% of its kinetic energy on O (42% on O5 and 10% on O6) and 15% on C (12% on C2); and the lowest mode of the waves that double the cell, at q = (0, 0, 1/2), is 29 cm⁻¹, with 53% of its kinetic energy on O (13% on O3 and 11% on O2), 22% on Zn and 20% on P. Under 40 cm⁻¹ the fit can be off by tens of cm⁻¹, and can hide a weak instability. A mode can be low because its atoms are heavy, so these shares needn't show which atom is held most loosely.", "At 600 K its phonons are strongly damped. Heat then also shifts their frequencies, which is left out, and can change the value by a third or more. The widths and the four-phonon share may be too high, and the conductivity too low, since the crystal has stiff bonds, with phonons up to 3588 cm⁻¹, and where such bonds swing, as in a molecular ion, this method can overstate four-phonon scattering. Hydrogen's zero-point motion is large, and its effect on the force constants is left out. In our test, r²SCAN gave LiH 1.5 times its measured conductivity, and NaH 3 times a pressed pellet's.", "A separate calculation of its harmonic spectrum, by frozen waves, found no imaginary mode at its own wavevectors.", "The remaining notes are on the crystal's structure and ground state.", "Its volume ends 5% smaller than in the measured structure from which it began. The calculation leaves out thermal and zero-point expansion."]}, "run_times": {"this_property": ["Drawing of randomly displaced supercells: 8 s on 4 vCPUs (AMD EPYC).", "r²SCAN+rVV10 single point, 146 runs: from 4 s (99 atoms, 2 k-points) to 18 s (165 atoms, 2×2×2 k-mesh) on 16 vCPUs (AMD EPYC), summing to 23 min.", "r²SCAN DFPT permittivity and Born charges with their ground state (33 atoms, 36 k-points, further k-points of its own for the field's response): 15 s on 16 vCPUs (AMD EPYC).", "phono3py and FourPhonon, phonon Boltzmann transport with three-phonon scattering and randomly sampled four-phonon processes, after a fit of force constants to given forces (33 atoms, 147 three-phonon q-points): 26 min on 32 vCPUs (AMD EPYC).", "Together these used 20 vCPU-hours."]}}